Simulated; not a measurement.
{"formula": "Ni5Ga2Sn", "space_group": "I4/mmm", "property": "electric field gradients and quadrupole couplings", "method": {"name": "r²SCAN", "program": "our DFT code", "known_error": "In our tests on 74 crystals, 83 quadrupole couplings of various elements lay typically 10% from the measured ones, and within 25% four times in five, though small ones can be far off."}, "notes": ["The gradients are for atoms at rest. Vzz is the tensor's principal value of largest size. A coupling is the size of eQVzz/h, for the isotope's tabulated quadrupole moment Q (Stone, IAEA, INDC(NDS)-0833, 2021). A site's number counts its element's sites in the structure's order.", "Spin–orbit coupling is left out, which can move the gradients at and beside Sn. In our tests it moved some heavy elements' by next to nothing, and Bi's in Bi₂Se₃ by over half."], "caution": "Some of these results are doubtful; see the notes after them.", "values": {"sites": {"Ni1": {"Vzz_1e21_V_per_m2": -4.26, "asymmetry": 0.0, "isotope": "61Ni", "quadrupole_coupling_size_MHz": 16.7, "highest_NQR_line_MHz": 8.35}, "Ni2": {"Vzz_1e21_V_per_m2": -2.76, "asymmetry": 0.21, "isotope": "61Ni", "quadrupole_coupling_size_MHz": 10.8, "highest_NQR_line_MHz": 5.45}, "Ga": {"Vzz_1e21_V_per_m2": -3.7, "asymmetry": 0.0, "Vzz_axis": "along c", "isotope": "69Ga", "quadrupole_coupling_size_MHz": 15.3, "highest_NQR_line_MHz": 7.65}, "Sn": {"Vzz_1e21_V_per_m2": 2.11, "asymmetry": 0.0}}}, "structure": {"cell": {"a": 3.757, "c": 13.902}, "sites": [["Ni", "2a", 0, 0, 0], ["Ni", "8g", 0, 0.5, 0.1329], ["Ga", "4e", 0, 0, 0.2454], ["Sn", "2b", 0, 0, 0.5]], "relaxed_in": "r²SCAN", "starting_structure": "a calculated one from the Alexandria database"}, "ground_state": {"method": "r²SCAN", "program": "our DFT code", "energy_above_hull_meV_per_atom": 65, "magnetic_order": "none"}, "notes_on_the_results": {"notes": ["By Löwdin's projections, Ga's p orbital along the axis of Vzz holds 0.99 electrons, and the two across it 0.79 each on average. These counts move charge from anions to cations, so they compare only between sites with like neighbours, and to about 0.03 electron. In our tests an imbalance of under 0.2 electron followed the gradient poorly.", "The gradient at Ni1 and Ni2 is less sure than the known error says. In our repeats of gradients over 0.3 × 10²¹ V/m² that passed our other checks, our DFT code's and VASP's sizes differed by over a quarter at 17 of 48 sites of Ni and 12 of 44 of Ir, against 4% of all others.", "At Ni1, Ni2 and Sn, a coarser mesh of k-points may change the gradient by up to a quarter, or by 0.04 × 10²¹ V/m² where it is small."]}, "run_times": {"this_property": ["Our DFT code, r²SCAN single point with electric field gradients (8 atoms, 4,096 k-points): 19 s on 16 vCPUs (AMD EPYC).", "Our DFT code, r²SCAN single point with electric field gradients (8 atoms, 1,944 k-points): 42 s on 4 vCPUs (Intel Xeon).", "Our DFT code, r²SCAN single point (8 atoms, 1,125 k-points): 41 s on 4 vCPUs (Intel Xeon).", "Together these used 11 vCPU-minutes."]}}